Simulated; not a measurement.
{"reaction": "ZrH4 + NH3 → ZrH3(NH2) + H2", "what": "Exchange of H in zirconium tetrahydride with NH3, in the gas", "ligands": {"NH2": "amido"}, "about": "Each species is calculated as one uncharged molecule in vacuum, in its lowest form found, whatever its form in a real solid, liquid or vapour. Molecules are chosen to fill series, and some have never been made.", "series": ["Exchange of H in MH4 with NH3, in the gas", "Exchange of X in ZrX4 with NH3, in the gas", "Exchange of H in ZrH4 with a co-reactant, in the gas"], "method": {"program": "The DFT code, in Gaussian basis sets, with all electrons and scalar relativity (X2C).", "structures": "Shapes, conformers and spins were searched with the learned potential OrbMol-v2. The lowest few of each spin were then relaxed in PBE0-D3(BJ), which also gave the harmonic vibrations. That used x2c-TZVPPall on C and H, and the energies' basis on other atoms.", "energies": "Single points on those structures, each with a search for lower electronic states, in x2c-TZVPPall (quadruple zeta from K on) with added diffuse functions, and with no counterpoise correction. Open shells are unrestricted, and so is a singlet where that lowers it. Each species has the spin that is lowest in ωB97M-V, which is the main method. ωB97M(2) is a double hybrid.", "CCSD(T)": "On restricted Hartree–Fock orbitals, in x2c-TZVPPall, plus MP2's change on going to x2c-QZVPPall with added diffuse functions. Hf to Hg instead have cc-pwCVTZ-PP and cc-pwCVQZ-PP, with core potentials. The valence is correlated, with any shells just under it, and the rest is frozen. It isn't extrapolated to a complete basis.", "thermal_terms": "An ideal gas at 1 bar, of rigid rotors with PBE0-D3(BJ)'s unscaled harmonic vibrations. The entropy of modes under about 100 cm⁻¹ is damped by Grimme's formula. Only one conformer counts, so entropies and free energies of floppy molecules are rough. All the methods share these terms, and the spin–orbit shift.", "charges_and_bond_orders": "Intrinsic charges and spin populations come from the DFT code's own form of intrinsic atomic orbitals, and bond orders are Wiberg–Mayer indices in similar orbitals.", "spin_orbit_coupling": "Its shift is that of self-consistent two-component PBE0, in a triple-zeta basis with spin–orbit core potentials on heavy atoms. A light degenerate radical has its first-order lowering instead, and a free F, Cl or Br atom has its hydride's shift plus that lowering (an atom's from the DFT code's built-in PBE atom)."}, "check_against_measurements": "This reaction counts as unchecked, as the check had too few cases like it. On 30 measured exchange enthalpies (nearly all the mean, per ligand, of replacing all of a centre's halides, methyls or hydrides with HF or water), ωB97M-V is off by a mean of 5 kJ/mol (11%), and passes the marks that were set beforehand.", "check_of_the_search": "Of 139 random reactions that were searched again, with 2.5 times the effort and other random starts, 0 of 263 species and 2 of 32 saddles came out over 4 kJ/mol lower. The largest fall in a barrier was 41 kJ/mol (13%). The reaction enthalpies moved by a mean of 0.1 kJ/mol (0.04%). That leaves out 1 whose repeat hadn't ended.", "products_less_reactants": {"enthalpy_at_298_K_kJ_per_mol": {"ωB97M-V": -127.7, "PBE0-D3(BJ)": -127.0, "r²SCAN-D4": -136.6, "ωB97M(2)": -133.5, "CCSD(T)": -132.6}, "agreement": "The 5 values agree on its sign. They span 10 kJ/mol, or 8% of ωB97M-V's.", "its_parts_kJ_per_mol": {"ωB97M-V electronic energy": -115.9, "spin–orbit shift": 0.0, "PBE0-D3(BJ) zero-point energy": -15.3, "heating to 298 K": 3.5}, "PBE0-D3(BJ)_entropy_at_298_K_J_per_mol_K": 2, "ωB97M-V_Gibbs_energy_at_1_bar_kJ_per_mol": {"298 K": -128, "500 K": -129, "700 K": -131}, "D3(BJ)_dispersion's_part_of_PBE0's_value_kJ_per_mol": -2.6}, "barrier": {"path": "One step, in the reactant's spin, in which one molecule of the co-reactant binds to the centre, and passes a hydrogen to the leaving ligand's donor atom. No other mechanism was searched, and one may be faster. Any complex of the two reactants isn't calculated here. Where a Lewis acid meets a base such as NH3 or H2O, the barrier from their complex can be higher by 100 kJ/mol or more.", "search": "It's the lowest found in 16 tries with the learned potential OrbMol-v2, refined in PBE0-D3(BJ). It was followed downhill to both sides in PBE0-D3(BJ) too.", "check_against_measurements": "This kind of step is unchecked, as the check had no such case. A check on 9 measured activation energies (of β-hydride elimination from alkyls of B, Al and Ga, and of the decay of SiH4, Si2H6 and GeH4) missed its marks, as only 5 gave a saddle in PBE0. With ωB97M-V added for such saddles, 9 of the same cases give one, and ωB97M-V is off by a mean of 10 kJ/mol (6.3%), and most on Si2H6, whose saddle lies under its products. Its changes between like molecules are 83% off, and too few are clear for a verdict.", "notes": ["The saddle lies below the separate reactants, which first bind to each other."], "from_the_separate_reactants_to_the_saddle_without_tunnelling": {"enthalpy_at_298_K_kJ_per_mol": {"ωB97M-V": -21.4, "PBE0-D3(BJ)": -38.5, "r²SCAN-D4": -44.6, "ωB97M(2)": -24.5, "CCSD(T)": -23.3}, "agreement": "The 5 values agree on its sign. They span 23 kJ/mol, or 108% of ωB97M-V's.", "its_parts_kJ_per_mol": {"ωB97M-V electronic energy": -15.9, "spin–orbit shift": 0.1, "PBE0-D3(BJ) zero-point energy": 0.1, "heating to 298 K": -5.7}, "PBE0-D3(BJ)_entropy_at_298_K_J_per_mol_K": -120, "ωB97M-V_Gibbs_energy_at_1_bar_kJ_per_mol": {"298 K": 14, "500 K": 39, "700 K": 63}, "D3(BJ)_dispersion's_part_of_PBE0's_value_kJ_per_mol": -6.2}, "saddle_in_PBE0-D3(BJ)": {"imaginary_wavenumber_cm⁻¹": 1249, "breaking": [{"bond": "N–H", "length_Å": 1.313, "order": 0.41}, {"bond": "Zr–H", "length_Å": 1.989, "order": 0.44}], "forming": [{"bond": "H–H", "length_Å": 1.067, "order": 0.38}, {"bond": "Zr–N", "length_Å": 2.166, "order": 0.7}], "moving_hydrogen's_intrinsic_charge_e": 0.2, "centre's_intrinsic_charge_e": 1.17, "atoms_Å": "Zr 0.000 0.000 0.000; H 0.775 -1.649 -0.219; H 1.206 1.426 0.060; H -0.257 -1.025 1.685; H -0.689 -0.388 -1.668; N -1.856 0.475 1.009; H -1.066 -0.330 1.680; H -2.007 1.411 1.367; H -2.727 -0.038 1.043"}}, "rates": {"method": "Transition-state theory for this one path, with no tunnelling or recrossing, for a free precursor molecule in 100 Pa of the co-reactant. It's capped where the step or its reverse would outrun the collisions of hard spheres 5 Å across. Where the two bind by over about 90 kJ/mol, most of the precursor can be held as their complex, and reacts more slowly than this. It's the forward rate alone, in the high-pressure limit, so a small molecule at a reactor's pressure can be far slower, and a surface far faster. The rates aren't checked against measurements, and an error of 10 kJ/mol changes one 8-fold at 300 °C. The methods share their entropies, whose error can be tenfold too, and isn't in the spread.", "200 °C": {"log10_of_the_rate_per_s": {"ωB97M-V": 6.1, "PBE0-D3(BJ)": 7.0, "r²SCAN-D4": 7.0, "ωB97M(2)": 6.4, "CCSD(T)": 6.3}, "spread_across_methods_in_powers_of_ten": 0.9, "at the cap that the reactants' meeting sets": ["PBE0-D3(BJ)", "r²SCAN-D4"], "in_ωB97M-V": {"set_by": "the saddle", "ΔH_kJ_per_mol": -21, "log10_of_the_prefactor_of_exp(−ΔH/RT)_per_s": 3.7}}, "300 °C": {"log10_of_the_rate_per_s": {"ωB97M-V": 5.7, "PBE0-D3(BJ)": 7.0, "r²SCAN-D4": 7.0, "ωB97M(2)": 6.0, "CCSD(T)": 5.9}, "spread_across_methods_in_powers_of_ten": 1.2, "at the cap that the reactants' meeting sets": ["PBE0-D3(BJ)", "r²SCAN-D4"], "in_ωB97M-V": {"set_by": "the saddle", "ΔH_kJ_per_mol": -21, "log10_of_the_prefactor_of_exp(−ΔH/RT)_per_s": 3.8}}, "400 °C": {"log10_of_the_rate_per_s": {"ωB97M-V": 5.5, "PBE0-D3(BJ)": 6.9, "r²SCAN-D4": 6.9, "ωB97M(2)": 5.8, "CCSD(T)": 5.7}, "spread_across_methods_in_powers_of_ten": 1.4, "at the cap that the reactants' meeting sets": ["r²SCAN-D4"], "in_ωB97M-V": {"set_by": "the saddle", "ΔH_kJ_per_mol": -20, "log10_of_the_prefactor_of_exp(−ΔH/RT)_per_s": 4.0}}}, "species": [{"species": "ZrH4", "name": "zirconium tetrahydride", "formula": "H4Zr", "spin": "singlet", "starts_relaxed": {"by the learned potential": 16, "by DFT, until clearly higher": 3}, "in_PBE0-D3(BJ)": {"bonds_to_the_centre": [{"ligand": "H", "count": 4, "distances_Å": {"Zr–H": 1.843}, "bond_order": 0.91, "relaxed_force_constant_N_per_m": 167, "ligand's_intrinsic_charge_e": -0.32}], "angles_degrees": {"H–Zr–H": [109, 110]}, "centre's_charge_e": {"intrinsic": 1.27, "Bader": 2.18}, "dipole_moment_D": 0.0, "highest_filled_level_eV": -8.51, "orbital_gap_eV": 6.09, "zero_point_energy_kJ_per_mol": 57.4, "entropy_at_298_K_J_per_mol_K": 232, "strongest_harmonic_infrared_bands_[cm⁻¹,km/mol]": [[531, 657], [1674, 1699]], "atoms_Å": "Zr 0.000 0.000 0.000; H 1.346 -1.007 -0.757; H 0.553 1.752 0.150; H -0.395 -0.665 1.673; H -1.502 -0.082 -1.065"}}, {"species": "NH3", "name": "ammonia", "formula": "H3N", "smiles": "N", "spin": "singlet"}, {"species": "ZrH3(NH2)", "name": "amidotrihydridozirconium", "formula": "H5NZr", "spin": "singlet", "starts_relaxed": {"by the learned potential": 24, "by DFT, until clearly higher": 3}, "in_PBE0-D3(BJ)": {"bonds_to_the_centre": [{"ligand": "H", "count": 3, "distances_Å": {"Zr–H": 1.862}, "bond_order": 0.88, "relaxed_force_constant_N_per_m": 158, "ligand's_intrinsic_charge_e": -0.34}, {"ligand": "NH2", "count": 1, "distances_Å": {"Zr–N": 1.991}, "bond_order": 1.21, "relaxed_force_constant_N_per_m": 340, "ligand's_intrinsic_charge_e": -0.27}], "angles_degrees": {"H–Zr–H": [110, 114], "H–Zr–N": [104, 109]}, "centre's_charge_e": {"intrinsic": 1.29, "Bader": 2.25}, "dipole_moment_D": 2.07, "highest_filled_level_eV": -7.89, "orbital_gap_eV": 6.0, "zero_point_energy_kJ_per_mol": 106.3, "entropy_at_298_K_J_per_mol_K": 296, "strongest_harmonic_infrared_bands_[cm⁻¹,km/mol]": [[476, 209], [625, 91], [692, 272], [1638, 1153], [1691, 183]], "atoms_Å": "Zr 0.000 0.000 0.000; H 0.393 -1.756 -0.478; H -0.600 1.053 -1.413; H 1.481 0.793 0.787; N -1.369 -0.003 1.445; H -1.518 -0.745 2.119; H -2.046 0.731 1.612"}}, {"species": "H2", "name": "hydrogen", "formula": "H2", "smiles": "[H][H]", "spin": "singlet"}], "run_times": ["search over shapes, conformers and spins, with the learned potential OrbMol-v2, 4 runs (2 to 7 atoms): 10 to 27 s each on 4 vCPUs (AMD EPYC).", "PBE0-D3(BJ) relaxations and vibrations, in the DFT code, 4 runs (2 to 7 atoms): 3 to 139 s each on 4 vCPUs (AMD EPYC).", "single points in four functionals, with PBE0's charges and bond orders, in the DFT code, 5 runs (2 to 9 atoms): 10 to 81 s each on 4 vCPUs (AMD EPYC).", "PBE0 single points without and with spin–orbit coupling, in the DFT code, 5 runs (2 to 9 atoms): 3 to 11 s each on 4 vCPUs (AMD EPYC).", "CCSD(T) in a triple-zeta basis, and MP2 in a quadruple-zeta one, in the DFT code, 3 runs (2 to 5 atoms): 3 to 13 s each on 4 vCPUs (AMD EPYC).", "CCSD(T) in a triple-zeta basis, and MP2 in a quadruple-zeta one, in the DFT code, 2 runs (7 to 9 atoms): 12 to 24 s each on 8 vCPUs (AMD EPYC).", "search for the saddle point, with the learned potential OrbMol-v2 (9 atoms): 95 s on 4 vCPUs (AMD EPYC).", "PBE0-D3(BJ) saddle search and vibrations, in the DFT code (9 atoms): 200 s on 4 vCPUs (AMD EPYC)."]}